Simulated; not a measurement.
{"formula": "ScZnGaSi", "space_group": "Pmmm", "property": "relaxed structure and formation energy", "method": {"name": "r²SCAN", "program": "dft", "known_error": "On alloys and other crystals with few anions or none in our tests, it missed measured formation enthalpies by 0.05 eV per atom and volumes by 1.5% on average. Its competing phases and elements may have used any of our builds. Put on one zero, their energies agreed within 0.13 meV per atom in nine of ten, but about one magnetic run in fifty ended in another state."}, "notes": ["A learned potential took the relaxation's first steps, and DFT finished it. No distortion of lower symmetry was looked for, except any that an order of spins or orbitals brings, so the crystal may be unstable against one.", "The hull is built from a list of measured and predicted phases of these elements, in the same method. Most of those were relaxed by a learned potential and then loosely by DFT, which in a few left the potential's cell as it was.", "In our tests the cohesive energies of 22 transition metals missed by 0.4 eV per atom on average, and a compound carries its elements' errors in proportion.", "The states at the Fermi level are averaged over about 0.1 eV.", "Our list of phases has no other structure of this formula, so none was compared."], "structure": {"cell": {"a": 3.922, "b": 3.972, "c": 4.107}, "sites": [["Sc", "1a", 0, 0, 0], ["Zn", "1g", 0, 0.5, 0.5], ["Ga", "1d", 0.5, 0, 0.5], ["Si", "1f", 0.5, 0.5, 0]], "relaxed_in": "r²SCAN", "before_relaxation": {"source": "a calculated one from the Alexandria database", "space_group": "Pmmm", "cell": {"a": 3.915, "b": 4.015, "c": 4.176}, "sites": [["Sc", "1a", 0, 0, 0], ["Zn", "1g", 0, 0.5, 0.5], ["Ga", "1d", 0.5, 0, 0.5], ["Si", "1f", 0.5, 0.5, 0]]}}, "values": {"formation_energy_eV_per_atom": -0.396, "energy_above_hull_meV_per_atom": 84, "cohesive_energy_eV_per_atom": 3.65, "band_gap_eV": 0.0, "states_at_fermi_level_per_eV_per_atom": 0.38, "unenhanced_sommerfeld_coefficient_mJ_per_K2_per_mol_of_atoms": 0.89, "density_g_per_cm3": 5.4, "volume_Å3_per_atom": 15.99, "magnetic_order": "none", "dimensions_of_bonding": 3, "is_polar": false, "nearest_neighbours_Å": {"Sc–Si": 2.79, "Zn–Ga": 2.79}, "neighbours": {"Sc": "4 Si at 2.79 Å, 4 Ga at 2.84 Å and 4 Zn at 2.86 Å [cuboctahedron]", "Zn": "4 Ga at 2.79 Å, 4 Si at 2.84 Å and 4 Sc at 2.86 Å [cuboctahedron]", "Ga": "4 Zn at 2.79 Å, 4 Sc at 2.84 Å and 4 Si at 2.86 Å [cuboctahedron]", "Si": "4 Sc at 2.79 Å, 4 Zn at 2.84 Å and 4 Ga at 2.86 Å [cuboctahedron]"}, "shortest_distances_of_other_pairs_Å": {"Sc–Sc": 3.92, "Zn–Zn": 3.92, "Ga–Ga": 3.92, "Si–Si": 3.92}, "lowest_mixture_of_other_formulas": [{"formula": "Sc3Zn4Si2", "space_group": "P-62m", "share_of_atoms": 0.45, "formation_energy_eV_per_atom": -0.606, "structure_is_by_analogy": true}, {"formula": "Sc2ZnGa5", "space_group": "Pbam", "share_of_atoms": 0.4, "formation_energy_eV_per_atom": -0.519, "structure_is_from": "Alexandria"}, {"formula": "Si", "share_of_atoms": 0.15}], "energy_above_that_mixture_meV_per_atom": 84}, "notes_on_the_results": {"notes": ["The formation energy is relative to hcp Sc (ferromagnetic in r²SCAN, unlike the real metal; the moments lower that metal by about 40 meV per Sc atom), hcp Zn, α-Ga and diamond Si.", "No lower state came from starting with parallel or opposed spins."]}, "run_times": {"relaxation_and_ground_state": ["The learned potential PET-MAD, first guess at the structure, which DFT may not use (4 atoms): 13 s on 4 vCPUs (Intel Xeon).", "r²SCAN single point, 12 runs: from 6 s (4 atoms, 490 k-points, light settings) to 11 s (8 atoms, 250 k-points, spin-polarised, light settings) on 4 vCPUs (AMD EPYC), summing to 1.7 min.", "r²SCAN relaxation (4 atoms, 588 k-points, 5 steps): 13 s on 4 vCPUs (AMD EPYC).", "r²SCAN relaxation (4 atoms, 3,168 k-points, 6 steps): 10 s on 16 vCPUs (AMD EPYC).", "r²SCAN single point with band energies (4 atoms, 686 k-points, bands at 530 k-points): 12 s on 4 vCPUs (AMD EPYC).", "Together these used 12 vCPU-minutes."]}}